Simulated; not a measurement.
{"formula": "RbSeH·H2O", "space_group": "Cmc2_1", "property": "Bader charges", "method": {"name": "r²SCAN+rVV10, with Bader's analysis of the density", "program": "our DFT code", "known_error": "In our tests on over 100 crystals, our DFT code's and VASP's mean charges of an element differed by 0.01 e in the median, and by about 0.3 e at most, in perchlorates, where our DFT code's match a calculation with all the electrons."}, "notes": ["Sites are numbered by element in the order of the structure's list, and are given only where an element's atoms differ by 0.05 e or more.", "A Bader charge is not an oxidation state: in a salt it's usually smaller, and in an alloy it also counts how the atoms share the space.", "Our own script averages the atoms' charges, and gives any maximum of the density on a bond between two like atoms of a non-metal or metalloid to those atoms.", "The remaining notes are on the crystal's structure and ground state.", "The gap in r²SCAN+rVV10 is typically 20 to 30% too narrow, by our tests."], "values": {"mean_charges_e": {"Rb": 0.86, "O": -1.28, "H": 0.33, "Se": -0.57}, "charges_of_unlike_sites_e": {"H1": -0.14, "H2": 0.56}, "mean_basin_volumes_Å3": {"Rb": 29.6, "O": 21.4, "H": 3.9, "Se": 40.2}}, "structure": {"cell": {"a": 4.932, "b": 12.561, "c": 6.688}, "sites": [["Rb", "4a", 0, 0.1428, 0], ["O", "4a", 0, 0.2127, 0.4347], ["H", "4a", 0, 0.3959, 0.2682], ["H", "8b", 0.155, 0.1665, 0.471], ["Se", "4a", 0, 0.4403, 0.0651]], "relaxed_in": "r²SCAN+rVV10", "starting_structure": "a calculated one, made by putting other elements into a structure from the Materials Project or the Crystallography Open Database and relaxing it with the learned potential PET-OMat"}, "ground_state": {"method": "r²SCAN+rVV10", "program": "our DFT code", "energy_above_hull_meV_per_atom": 25, "magnetic_order": "none"}, "run_times": {"this_property": ["Our DFT code, r²SCAN+rVV10 single point with Bader charges (12 atoms, 192 k-points): 39 s on 4 vCPUs (Intel Xeon)."]}}